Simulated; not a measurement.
{"formula": "Nb5V5Si6", "space_group": "Pm", "property": "plasma frequency and Fermi velocity", "method": {"name": "r²SCAN", "program": "The DFT code and BoltzTraP2 26.3.1", "known_error": "In our tests on 28 metals, its plasma frequencies missed the measured ones by 13% in the median and were mostly too high, most of all in the magnets Fe and FeSn, at 1.7 and 2.6 times the measured."}, "notes": ["BoltzTraP2 interpolated the bands from 1904 irreducible k-points. The sums over the Fermi surface are at 300 K, without spin–orbit coupling. The plasma frequency is Drude's, unscreened. All electrons are taken to have one mean free path λ, which isn't calculated. Correlations that make electrons heavier are left out.", "These are the figures of the magnetic order that is given, and can change much with that order.", "The remaining notes are on the crystal's structure and ground state.", "r²SCAN can give a metal moments that are too large, or that the real one lacks, and can choose the wrong order."], "caution": "The crystal's structure or ground state is in some doubt; see the notes after the results.", "values": {"plasma_frequency_eV": 2.03, "rms_fermi_velocity_1e5_m_per_s": 1.91, "resistivity_times_mean_free_path_1e-16_ohm_m2": 25.7, "lowest_plasma_frequency_eV": 1.68, "highest_plasma_frequency_eV": 2.51, "resistivity_times_mean_free_path_along_best_axis_1e-16_ohm_m2": 18.0, "resistivity_times_mean_free_path_along_worst_axis_1e-16_ohm_m2": 34.4, "spin_polarisation_of_current_percent": -18}, "structure": {"cell": {"a": 7.21, "b": 4.944, "c": 7.399, "beta": 118.85}, "sites": [["Nb", "1a", 0, 0, 0], ["Nb", "1a", 0.2229, 0, 0.7549], ["Nb", "1a", 0.477, 0, 0.2559], ["Nb", "1b", 0.2211, 0.5, 0.2553], ["Nb", "1b", 0.4414, 0.5, 0.0037], ["V", "1b", 0.9652, 0.5, 0.7487], ["V", "2c", 0.5532, 0.2504, 0.6696], ["V", "2c", 0.8874, 0.2504, 0.3327], ["Si", "1a", 0.2213, 0, 0.4055], ["Si", "1a", 0.6314, 0, 0.0018], ["Si", "1a", 0.8206, 0, 0.6009], ["Si", "1b", 0.2143, 0.5, 0.6032], ["Si", "1b", 0.6301, 0.5, 0.4122], ["Si", "1b", 0.8151, 0.5, 0.9971]], "relaxed_in": "r²SCAN", "starting_structure": "a calculated one from the Alexandria database"}, "ground_state": {"method": "r²SCAN", "program": "dft", "energy_above_hull_meV_per_atom": 26, "magnetic_order": "ferromagnetic", "kind_of_order_is_decided_in_this_method": false}, "notes_on_the_results": {"notes": ["The plasma frequency is 2.51 eV along b, 1.81 at 2° from a and 1.68 at 2° from the normal to the ab plane, with a root mean square of 2.03.", "The resistivity times λ is 18.0 × 10⁻¹⁶ Ω m² along b, 31.3 along a and 34.4 normal to the ab plane, with a harmonic mean of 25.7.", "The mean plasma frequency is 1.30 eV for the majority spin and 1.56 eV for the minority spin, which add in squares. In these sums the two spins have 0.35 and 0.28 states per eV and atom, with root-mean-square velocities of 1.64 and 2.20 × 10⁵ m/s. With one relaxation time, the current's spin polarisation is 18%, in favour of the minority spin.", "The remaining notes are on the crystal's structure and ground state.", "The crystal's relaxation began in space group Amm2 with 16 atoms in the primitive cell, and didn't keep that symmetry.", "The magnetic order is undecided, since the lowest states are too close to rank with confidence."]}, "run_times": {"this_property": ["r²SCAN single point with band energies, 11 runs (16 atoms, 384 k-points, spin-polarised): from 57 s (bands at 276 k-points) to 2.1 min (bands at 320 k-points) on 16 vCPUs (AMD EPYC), summing to 19 min.", "BoltzTraP2, band interpolation and Boltzmann transport, 4 runs (16 atoms): from 5 s (21 bands, 102 irreducible k-points) to 20 s (22 bands, 1,904 irreducible k-points) on 4 vCPUs (Intel Xeon), summing to 39 s.", "Together these used 5.0 vCPU-hours."]}}